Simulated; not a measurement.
{"formula": "K3TaSe2S2", "space_group": "Fmm2", "property": "spin–orbit splittings at the band edges", "method": {"name": "r²SCAN with spin–orbit coupling", "program": "dft", "known_error": "In our tests on 11 semiconductors with no atom heavier than tellurium, r²SCAN's split-off energies were typically 5% under the measured ones (in Carrier and Wei, arXiv:cond-mat/0403409), while its gaps are usually too narrow, and its spin splittings have had only one test against measurement (Sakano et al., arXiv:1205.3005)."}, "notes": ["The bands, and so the gap, were made self-consistent with spin–orbit coupling, with no atom moved.", "Coordinates of k are in the reciprocal axes of the conventional cell.", "The remaining notes are on the crystal's structure and ground state.", "The gap in r²SCAN+rVV10 is typically 20 to 30% too narrow, by our tests."], "structure": {"cell": {"a": 10.091, "b": 11.909, "c": 8.018}, "sites": [["K", "4a", 0, 0, 0], ["K", "8b", 0.25, 0.25, 0.0916], ["Ta", "4a", 0, 0, 0.5047], ["Se", "8c", 0, 0.1721, 0.3414], ["S", "8d", 0.1798, 0, 0.6721]], "relaxed_in": "r²SCAN+rVV10", "starting_structure": "a calculated one, made by putting other elements into a structure from the Materials Project or the Crystallography Open Database and relaxing it with the learned potential PET-OMat"}, "values": {"r²SCAN_gap_without_the_coupling_eV": 2.6, "r²SCAN_gap_with_the_coupling_eV": 2.56, "valence_top_at": "near k = (0, 0.02, 1)", "conduction_bottom_at": "near k = (0, 0.02, 1)", "valence_spin_splitting_meV": 0, "valence_spin_splitting_coefficient_α_eV_Å": "under 0.05", "conduction_spin_splitting_meV": 3, "conduction_spin_splitting_coefficient_α_eV_Å": 0.16}, "ground_state": {"method": "r²SCAN+rVV10", "program": "dft", "energy_above_hull_meV_per_atom": 8, "magnetic_order": "none"}, "notes_on_the_results": {"notes": ["Without the coupling, the valence edge at the zone-boundary point k = (0, 0, 1) has three levels within 160 meV. With it, the second pair of levels there lies 165 meV lower than the first, and the third 226 meV lower. The closest fit to one threefold level has a split-off energy of 93 meV. That doesn't count as a value, since the fit misses one of the levels by 18 meV.", "Without the coupling, the conduction edge isn't a threefold level that lies clear of the other bands, so it gets no split-off energy.", "Spins at the valence edge: the band's two branches lie within 1 meV of each other. Near the zone-boundary point k = (0, 0, 1) they have no splitting that is linear in k, or one with a coefficient under 0.05 eV Å. The fit gives about 0.049, which is too small to be resolved here.", "Spins at the conduction edge: the band's two branches lie 3.5 meV apart. The edge lies 0.011 Å⁻¹ from the zone-boundary point k = (0, 0, 1), where time reversal makes them meet, and 1.1 meV lower than the band there. Near that point they part by 2αk, with a linear coefficient α of 0.16 eV Å along [0 1 0] and next to nothing across it. The spins keep mostly to one axis, along [1 0 0]. Their component along it makes up 95% of their squared length, with each direction of k weighted by its splitting squared. Rashba's pattern makes up 73% of the spins' squared length, with the same weights."]}, "run_times": {"this_property": ["r²SCAN single point, 2 runs (8 atoms): 9 s (36 k-points) and 27 s (192 k-points) on 4 vCPUs (Intel Xeon).", "r²SCAN single point with band energies, 3 runs (8 atoms, 36 k-points): from 14 s (bands at 14 k-points) to 27 s (bands at 63 k-points) on 4 vCPUs (Intel Xeon), summing to 55 s.", "r²SCAN+SOC single point with band energies (8 atoms, 36 k-points, with a search for the band edges over many further k-points): 29 s on 16 vCPUs (Intel Xeon).", "Together these used 14 vCPU-minutes."]}}